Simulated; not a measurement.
{"material": "amorphous Ga₉₅In₅ oxide", "family": "amorphous oxide semiconductors", "design": {"base": "Ga", "second": "In", "second_percent": 5, "third": null, "third_percent": 0, "fourth": null, "fourth_percent": 0}, "nominal_atomic_percent": {"Ga": 38.0, "In": 2.0, "O": 60.0}, "method": "One cell of this glass, which learned potentials quenched from the melt and DFT then relaxed. One cell's values scatter about the glass's. Springs kept the hot anions from pairing. So fast a quench leaves more disorder than a real glass has, and the composition may really crystallise or unmix. VASP then calculated the cells in r²SCAN+rVV10 at one k-point, without spin. A cell counts as relaxed if no force is over 0.15 eV/Å. A learned potential proposes how the ions follow a strain or a field, and directions in which it slides are pinned. That can leave one cell's modulus a fifth too high. The moduli are Voigt's averages, an upper bound. Neighbours are counted within 1.32 times the cation's usual distance to its three nearest anions, and their means are over the cations. The mean bond length averages each kind of bond's median. The formation energy is from the elements' crystals and molecules, whose runs had their own cutoff and k-meshes, with no correction. The electrons' responses are plain r²SCAN's. The spectrum is of independent electrons on a finer mesh, with the empty bands raised by HSE06's shift. Tauc's line is fitted where α is 30,000 to 200,000 per cm, and no gap is given where it ends well below the cells' lowest transitions. The index is at 633 nm, from ε∞ in a finite field, with that spectrum's dispersion.", "check_against_measurements": {"summary": "Against measurements on dense films and bulk glasses of oxides and oxynitrides, this method's mean error, and its root-mean-square error in a change, were: density 1% low and 5% (45 cases); Young's modulus 18% low and 21% (29 cases); index 1% high and 3% (34 cases); dielectric constant κ 3% low and 37% (76 cases); Tauc gap 13% low and 23% (31 cases, and 1 with no value). Over amorphous materials of all sorts, they were 1% high and 2% for 50 bond lengths, and 1% high and 13% for 53 coordination numbers. No formation energy or thermal conductivity was compared.", "properties": {"density": {"bar": "met", "least_change_taken_as_resolved": "12%"}, "Young's modulus": {"bar": "missed, with an error in a change of 21% (23% among films), against a bar of 11% and 64% for predicting no change", "least_change_taken_as_resolved": "26%"}, "refractive index": {"bar": "missed, with an error in a change of 4.1% among films, against a bar of 3.5% and 19% for predicting no change", "least_change_taken_as_resolved": "7%"}, "dielectric constant κ": {"bar": "missed, with an error in a change of 37% (45% among films), against a bar of 15% and 90% for predicting no change", "least_change_taken_as_resolved": "57%"}, "mean bond length": {"bar": "missed, with an error in a change of 2.7% among films, against a bar of 2% and 22% for predicting no change", "least_change_taken_as_resolved": "4%"}, "mean coordination number": {"bar": "missed, with an error in a change of 13% (15% among films), against a bar of 10% and 69% for predicting no change", "least_change_taken_as_resolved": "17%"}}}, "atoms_in_the_cell": {"Ga": 38, "In": 2, "O": 60}, "density_g_per_cm3": 5.304, "youngs_modulus_gpa": 128.235, "mean_coordination": 4.7, "mean_bond_length_angstrom": 1.911, "formation_energy_ev_per_atom": -1.993, "static_dielectric_constant": 11.056, "refractive_index": 1.896, "bulk_modulus_gpa": 110.683, "shear_modulus_gpa": 49.061, "electronic_dielectric_constant": 3.485, "hse06_gap_between_levels_at_gamma_ev": 3.336, "failures": [], "structure_from_the_learned_potential": {"cubic_cell_side_angstrom": 10.645, "positions_angstrom": {"Ga": [[2.212, 6.951, 4.437], [7.697, 7.411, 7.825], [1.232, 3.821, 1.229], [7.857, 4.958, 9.964], [5.085, 1.879, 5.967], [6.976, 4.986, 2.277], [8.932, 2.82, 0.722], [9.713, 0.667, 5.666], [10.61, 4.81, 3.78], [0.04, 3.795, 9.015], [2.747, 5.379, 9.461], [5.907, 9.965, 8.213], [6.542, 8.61, 0.704], [4.377, 3.044, 1.348], [1.903, 9.831, 2.515], [5.063, 10.555, 2.761], [9.903, 8.729, 6.706], [10.515, 8.512, 9.677], [0.153, 1.411, 3.088], [4.243, 6.125, 1.751], [2.447, 8.018, 7.453], [2.031, 0.782, 6.212], [9.29, 10.28, 1.158], [8.114, 2.125, 8.424], [5.117, 6.531, 4.909], [3.39, 1.637, 8.907], [9.125, 7.055, 1.637], [8.242, 6.21, 4.703], [1.497, 7.156, 1.444], [6.935, 9.574, 5.341], [2.951, 9.536, 9.9], [5.255, 7.021, 9.473], [4.128, 9.298, 5.35], [0.6, 5.89, 6.768], [5.496, 4.378, 7.704], [0.497, 0.654, 8.902], [2.506, 2.454, 3.674], [7.988, 3.371, 5.914]], "In": [[6.155, 1.191, 0.004], [7.332, 1.799, 3.258]], "O": [[8.8, 9.664, 5.495], [1.483, 7.989, 3.131], [4.559, 5.245, 9.141], [8.735, 1.869, 6.664], [5.304, 7.234, 0.752], [1.653, 3.941, 9.991], [0.788, 3.121, 3.842], [6.632, 10.527, 3.727], [9.448, 6.486, 3.33], [2.865, 3.567, 2.175], [9.896, 2.107, 9.183], [6.664, 6.004, 3.766], [10.545, 10.457, 7.301], [2.014, 6.138, 7.99], [5.643, 8.321, 4.748], [10.611, 10.266, 2.39], [10.617, 2.467, 1.383], [5.339, 1.761, 2.266], [10.25, 4.608, 7.492], [0.77, 7.735, 6.369], [6.934, 6.074, 8.843], [7.416, 3.095, 10.173], [8.63, 7.035, 6.233], [1.182, 5.538, 5.017], [8.027, 3.531, 2.265], [2.8, 6.115, 0.568], [0.739, 5.362, 2.103], [7.757, 6.008, 0.925], [9.369, 7.97, 8.389], [8.974, 4.492, 4.864], [5.514, 10.076, 1.049], [3.401, 7.476, 5.766], [8.229, 8.708, 1.422], [9.584, 4.482, 10.369], [7.066, 0.673, 8.856], [3.876, 8.06, 8.814], [4.636, 2.687, 7.58], [2.867, 9.82, 6.596], [4.435, 2.411, 10.312], [10.549, 7.412, 0.516], [3.385, 1.846, 5.156], [3.631, 9.817, 3.599], [3.806, 6.287, 3.515], [5.461, 0.05, 6.209], [5.616, 5.5, 6.289], [7.294, 3.702, 7.636], [5.311, 4.618, 1.583], [8.098, 1.065, 1.16], [2.066, 1.05, 2.563], [1.864, 1.786, 7.74], [9.183, 1.503, 4.029], [2.437, 8.887, 0.955], [6.505, 8.55, 9.51], [1.488, 8.789, 8.915], [6.726, 8.769, 7.084], [0.782, 0.639, 4.917], [2.08, 0.613, 9.947], [10.023, 10.203, 10.127], [4.414, 0.002, 9.089], [6.449, 2.717, 5.016]]}}, "structure_relaxed_by_dft": {"cubic_cell_side_angstrom": 10.632, "positions_angstrom": {"Ga": [[2.186, 6.956, 4.459], [7.694, 7.4, 7.821], [1.232, 3.817, 1.223], [7.851, 4.943, 9.94], [5.082, 1.883, 5.964], [6.971, 4.987, 2.262], [8.927, 2.809, 0.706], [9.71, 0.666, 5.645], [10.587, 4.804, 3.772], [0.054, 3.771, 8.989], [2.739, 5.366, 9.452], [5.897, 9.946, 8.19], [6.531, 8.597, 0.714], [4.363, 3.045, 1.353], [1.906, 9.826, 2.517], [5.049, 10.551, 2.765], [9.898, 8.713, 6.687], [10.513, 8.499, 9.671], [0.164, 1.414, 3.072], [4.229, 6.11, 1.762], [2.45, 8.009, 7.452], [2.02, 0.789, 6.216], [9.272, 10.266, 1.166], [8.103, 2.116, 8.414], [5.1, 6.527, 4.905], [3.376, 1.658, 8.904], [9.12, 7.041, 1.633], [8.217, 6.205, 4.699], [1.5, 7.148, 1.452], [6.932, 9.554, 5.322], [2.969, 9.533, 9.895], [5.258, 7.01, 9.473], [4.124, 9.298, 5.355], [0.577, 5.876, 6.758], [5.494, 4.379, 7.706], [0.493, 0.645, 8.902], [2.508, 2.463, 3.68], [7.987, 3.371, 5.91]], "In": [[6.133, 1.183, 10.625], [7.326, 1.807, 3.243]], "O": [[8.794, 9.647, 5.476], [1.474, 7.992, 3.138], [4.549, 5.235, 9.131], [8.725, 1.857, 6.654], [5.289, 7.226, 0.762], [1.667, 3.904, 9.975], [0.781, 3.116, 3.843], [6.626, 10.529, 3.724], [9.432, 6.49, 3.334], [2.861, 3.594, 2.187], [9.873, 2.094, 9.19], [6.64, 6.002, 3.753], [10.553, 10.449, 7.277], [1.983, 6.132, 7.994], [5.635, 8.316, 4.715], [10.612, 10.25, 2.385], [10.613, 2.451, 1.373], [5.327, 1.765, 2.274], [10.209, 4.58, 7.47], [0.789, 7.727, 6.333], [6.916, 6.054, 8.822], [7.394, 3.086, 10.16], [8.643, 7.014, 6.231], [1.176, 5.518, 5.017], [8.042, 3.538, 2.259], [2.791, 6.096, 0.567], [0.722, 5.361, 2.093], [7.747, 6.01, 0.902], [9.373, 7.95, 8.379], [8.962, 4.488, 4.851], [5.492, 10.066, 1.045], [3.411, 7.471, 5.778], [8.221, 8.698, 1.44], [9.587, 4.475, 10.347], [7.063, 0.659, 8.841], [3.887, 8.06, 8.8], [4.625, 2.686, 7.582], [2.867, 9.818, 6.615], [4.429, 2.425, 10.298], [10.542, 7.394, 0.51], [3.384, 1.843, 5.161], [3.612, 9.811, 3.608], [3.776, 6.273, 3.526], [5.458, 0.05, 6.215], [5.625, 5.494, 6.281], [7.288, 3.698, 7.636], [5.309, 4.612, 1.571], [8.077, 1.066, 1.16], [2.095, 1.064, 2.539], [1.843, 1.817, 7.74], [9.173, 1.5, 4.015], [2.44, 8.874, 0.955], [6.518, 8.539, 9.499], [1.493, 8.801, 8.901], [6.705, 8.733, 7.058], [0.797, 0.62, 4.889], [2.078, 0.623, 9.943], [10.001, 10.191, 10.115], [4.42, 0.02, 9.094], [6.445, 2.718, 5.008]]}}, "run_times": ["melt and quench on the learned potential PET-MAD-S 1.6 (with VASP's single points, to correct its pressure), 6 runs (100 atoms): 2,442 to 5,435 s each on 16 vCPUs (AMD EPYC, Intel Xeon).", "r²SCAN+rVV10 relaxation in VASP, 6 runs (100 atoms): 579 to 6,853 s each on 16 vCPUs (AMD EPYC, Intel Xeon).", "r²SCAN response to a field in VASP, 4 runs (100 atoms): 1,282 to 3,383 s each on 16 vCPUs (AMD EPYC, Intel Xeon).", "r²SCAN+rVV10 force constants in VASP, 4 runs (100 atoms): 1,182 to 1,715 s each on 16 vCPUs (AMD EPYC, Intel Xeon).", "r²SCAN+rVV10 elastic constants in VASP, 6 runs (100 atoms): 1,715 to 4,396 s each on 16 vCPUs (AMD EPYC).", "HSE06 levels in VASP, 4 runs (100 atoms): 382 to 957 s each on 16 vCPUs (AMD EPYC).", "r²SCAN optical spectrum in VASP, 4 runs (100 atoms): 1,150 to 6,360 s each on 16 vCPUs (AMD EPYC, Intel Xeon)."]}